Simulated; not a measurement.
{"formula": "TiRu", "space_group": "Pm-3m", "property": "a calculation that gave no result", "of": {"calculation": "a search for hops corrected by DFT", "settings": {"ion": "Ru", "by": "interstitial", "directions": 1}}, "method": {"name": "a search for hops corrected by DFT, for the crystal as relaxed in r²SCAN", "program": "UPET 0.3.1, and the DFT code"}, "structure": {"cell": {"a": 3.066}, "sites": [["Ti", "1a", 0, 0, 0], ["Ru", "1b", 0.5, 0.5, 0.5]], "relaxed_in": "r²SCAN", "starting_structure": "a measured one from the Crystallography Open Database"}, "ground_state": {"method": "r²SCAN", "program": "dft", "energy_above_hull_meV_per_atom": 0, "magnetic_order": "none"}, "notes_on_the_results": {"notes": ["No barrier is given for interstitial Ru, since DFT didn't settle the saddle in 10 steps from the learned potential's structure. The search ran in the learned potential PET-MAD, in a supercell of 54 atoms that repeats every 9.2 Å, with the crystal's lattice held. The interstitial is neutral, since the crystal is a metal. As the potential relaxes it in this supercell, without DFT, the interstitial can rest in several forms. Form A is a pair of Ru atoms 2.18 Å apart that share one Ru site. Form B, which is 0.11 eV higher, is at (0.00, 0.26, 0.26), with 1 Ti at 2.09 Å and 2 Ru at 2.29 Å. In r²SCAN, form A is the lowest, and form B is 1.08 eV higher. Energies are counted from the interstitial's lowest form, and the potential's values, in the same supercell, are in brackets. Those, and the lengths of the hops, come from structures that the potential relaxed and DFT didn't. The interstitial's hop calculated in r²SCAN is one from form A to form B, in which 2 atoms move together, by 1.09 and 1.05 Å, with its saddle at 1.17 eV (0.28). DFT's steps broke off before they had settled the saddle at 1.17 eV, so that energy is only the last step's, and is no result. The potential's own energies, on structures that it relaxed and DFT didn't, give 0.28 eV in this supercell. Taken as they stand, DFT's give a path in all three directions at 1.17 eV. That figure comes from a run that broke down, so it is no result. In the supercell the potential has 0.28 eV for the saddle that limits its own easiest path, and on the same structures, with no atom moved, a second potential, PET-OMat, has 0.50 eV."]}, "run_times": {"this_calculation": ["The learned potential PET-MAD, relaxations and nudged elastic bands for an interstitial's hops (55 atoms, at least 4 paths, minima and saddles relaxed again with 217 atoms): 4.7 min on 16 vCPUs (AMD EPYC).", "The learned potential PET-MAD, finite-difference Hessian to precondition DFT's steps, 3 runs (55 atoms): 25 s each on 4 vCPUs (AMD EPYC), summing to 75 s.", "r²SCAN single point, 15 runs (55 atoms, 5×5×5 k-mesh): 99 s to 7.2 min each on 16 vCPUs, summing to 60 min.", "Together these used 17 vCPU-hours."]}}